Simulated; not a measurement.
{"formula": "Lu2TiO5", "space_group": "C2/c", "property": "phonon spectrum", "method": {"name": "harmonic phonons by finite displacements in r²SCAN", "program": "Our DFT code for the forces and phonopy 4.13 for the interpolation, with our own scripts for the force constants and sums", "known_error": "In our tests of r²SCAN, 11 of 136 crystals with a measured structure had an imaginary mode, and in 7 crystals whose lowest mode was at 20i to 73i cm⁻¹, VASP's lay within 9 cm⁻¹ of it."}, "notes": ["The force constants are from frozen waves at 6 distinct wavevectors, on a superlattice that is at least 10 Å across.", "The LO–TO splitting is from Born charges and ε∞ found by perturbation theory in our DFT code with r²SCAN.", "The optical frequencies at Γ are without the shift of the longitudinal modes.", "The zone's boundary is listed only where a wave doubles the cell.", "The dispersion's lines are in the reciprocal axes of the conventional cell, and run from Γ up to the wave that doubles the primitive cell. A point with * is interpolated, which is least sure for the lowest branches, and can make a real mode imaginary. At ζ = 0 the longitudinal modes have their shift for that direction.", "A negative frequency is an imaginary one.", "Wavevectors q are in the reciprocal axes of the conventional cell.", "The remaining notes are on the crystal's structure and ground state.", "In a wide-gap oxide of Ti, V, Nb, Ta, Mo or W, the gap in r²SCAN is typically 0 to 15% below the measured edge of absorption, by our tests."], "caution": "Some of these results are doubtful; see the notes after them.", "structure": {"cell": {"a": 11.428, "b": 5.192, "c": 7.387, "beta": 113.73}, "sites": [["Lu", "8f", 0.1395, 0.489, 0.2552], ["Ti", "4a", 0, 0, 0], ["O", "4e", 0, 0.169, 0.25], ["O", "8f", 0.0741, 0.3188, 0.9584], ["O", "8f", 0.1704, 0.1501, 0.6405]], "relaxed_in": "r²SCAN", "starting_structure": "a calculated one from the Alexandria database"}, "values": {"has_imaginary_modes": true, "most_imaginary_frequency_cm-1": -121, "most_imaginary_at": "Γ", "highest_frequency_cm-1": 733, "optical_frequencies_at_gamma_cm-1": [-121, 70, 83, 109, 119, 120, 123, 135, 152, 159, 173, 176, 200, 218, 234, 251, 270, 297, 303, 308, 326, 348, 361, 369, 384, 387, 393, 405, 426, 439, 446, 460, 464, 479, 482, 516, 516, 527, 533, 545, 568, 615, 643, 686, 719], "highest_longitudinal_frequency_at_gamma_cm-1": 732, "frequencies_at_zone_boundary_cm-1": {"q = (1, 0, 0)": [-120, 40, 76, 81, 81, 94, 97, 121, 130, 144, 145, 151, 157, 165, 186, 194, 217, 225, 233, 268, 281, 303, 308, 322, 331, 368, 378, 385, 389, 390, 397, 424, 431, 442, 465, 481, 485, 492, 518, 521, 551, 569, 587, 637, 640, 658, 707, 718], "q = (1/2, 1/2, 0)": [-118, 62, 68, 76, 85, 91, 95, 97, 111, 136, 137, 160, 163, 186, 195, 196, 240, 245, 247, 278, 279, 300, 306, 324, 336, 355, 371, 383, 387, 393, 424, 434, 447, 450, 470, 479, 485, 496, 499, 514, 534, 542, 586, 610, 630, 698, 706, 716], "q = (0, 0, 1/2)": [47, 47, 76, 76, 97, 97, 115, 115, 132, 132, 149, 149, 163, 163, 201, 201, 230, 230, 282, 282, 300, 300, 328, 328, 339, 339, 372, 372, 399, 399, 427, 427, 458, 458, 468, 468, 501, 501, 513, 513, 546, 546, 584, 584, 652, 652, 709, 709], "q = (1/2, 1/2, 1/2)": [54, 68, 71, 76, 97, 103, 106, 113, 130, 134, 146, 161, 177, 191, 195, 224, 242, 246, 257, 271, 283, 287, 315, 320, 337, 346, 371, 379, 387, 390, 410, 415, 438, 460, 471, 477, 483, 496, 501, 518, 530, 535, 602, 615, 637, 662, 712, 721], "q = (1, 0, 1/2)": [61, 61, 83, 83, 104, 104, 129, 129, 135, 135, 147, 147, 168, 168, 205, 205, 225, 225, 265, 265, 300, 300, 318, 318, 340, 340, 376, 376, 404, 404, 416, 416, 434, 434, 459, 459, 482, 482, 522, 522, 562, 562, 615, 615, 641, 641, 721, 721]}, "dispersion_cm-1": {"(ζ, 0, 0)": {"ζ = 0": [-121, 0, 0, 0, 70, 83, 109, 119, 120, 123, 135, 156, 159, 173, 176, 218, 223, 234, 251, 272, 297, 303, 313, 326, 348, 366, 369, 384, 393, 405, 406, 426, 439, 460, 460, 479, 482, 508, 516, 527, 533, 545, 568, 606, 643, 686, 719, 733], "ζ = 1/2*": [-120, 38, 49, 68, 90, 96, 98, 104, 113, 132, 154, 159, 159, 164, 168, 213, 220, 233, 247, 270, 285, 306, 308, 329, 336, 366, 371, 387, 389, 398, 400, 427, 436, 443, 468, 478, 486, 498, 520, 524, 546, 557, 578, 615, 635, 680, 714, 725], "ζ = 1": [-120, 40, 76, 81, 81, 94, 97, 121, 130, 144, 145, 151, 157, 165, 186, 194, 217, 225, 233, 268, 281, 303, 308, 322, 331, 368, 378, 385, 389, 390, 397, 424, 431, 442, 465, 481, 485, 492, 518, 521, 551, 569, 587, 637, 640, 658, 707, 718]}, "(0, ζ, 0)": {"ζ = 0": [-121, 0, 0, 0, 70, 83, 115, 119, 120, 123, 138, 152, 173, 176, 177, 200, 234, 234, 251, 270, 303, 308, 323, 341, 348, 361, 371, 387, 393, 405, 425, 439, 446, 460, 464, 478, 482, 512, 516, 516, 533, 545, 568, 615, 617, 686, 719, 726], "ζ = 1/2*": [-119, 53, 71, 73, 85, 94, 95, 107, 109, 133, 142, 163, 166, 172, 190, 199, 240, 244, 249, 272, 281, 301, 308, 328, 336, 356, 367, 383, 391, 391, 420, 437, 448, 455, 460, 476, 485, 495, 503, 514, 538, 539, 597, 619, 621, 688, 710, 715], "ζ = 1": [-120, 40, 76, 81, 81, 94, 97, 121, 130, 144, 145, 151, 157, 165, 186, 194, 217, 225, 233, 268, 281, 303, 308, 322, 331, 368, 378, 385, 389, 390, 397, 424, 431, 442, 465, 481, 485, 492, 518, 521, 551, 569, 587, 637, 640, 658, 707, 718]}, "(0, 0, ζ)": {"ζ = 0": [0, 0, 0, 70, 75, 83, 109, 120, 123, 132, 135, 159, 168, 173, 176, 218, 234, 241, 251, 292, 297, 303, 308, 326, 348, 369, 383, 384, 393, 405, 426, 439, 446, 460, 461, 479, 482, 515, 516, 527, 533, 545, 568, 593, 643, 669, 686, 719], "ζ = 1/4*": [30, 35, 54, 82, 86, 91, 105, 119, 124, 138, 144, 155, 165, 168, 180, 210, 227, 235, 269, 289, 295, 313, 316, 322, 343, 355, 377, 378, 397, 405, 419, 437, 451, 460, 464, 471, 496, 503, 514, 522, 542, 546, 573, 591, 645, 661, 696, 717], "ζ = 1/2": [47, 47, 76, 76, 97, 97, 115, 115, 132, 132, 149, 149, 163, 163, 201, 201, 230, 230, 282, 282, 300, 300, 328, 328, 339, 339, 372, 372, 399, 399, 427, 427, 458, 458, 468, 468, 501, 501, 513, 513, 546, 546, 584, 584, 652, 652, 709, 709]}}, "density_of_states": {"bin_width_cm-1": 40, "percent_of_modes": [1, 6, 10, 8, 6, 6, 4, 7, 6, 8, 6, 7, 8, 5, 2, 4, 2, 4, 1], "percent_imaginary": 0.9}, "mean_frequency_cm-1": null, "zero_point_energy_meV_per_atom": null, "vibrational_entropy_J_per_K_mol_atoms": null, "isochoric_heat_capacity_J_per_K_mol_atoms": null}, "ground_state": {"method": "r²SCAN", "program": "our DFT code", "energy_above_hull_meV_per_atom": 65, "magnetic_order": "none"}, "notes_on_the_results": {"notes": ["There are imaginary modes at 3 of the 6 wavevectors that were calculated. The lowest calculated mode is 121i cm⁻¹ at Γ. It has 83% of its kinetic energy on Ti and 13% on O, and moves the atoms mostly along c. Ti moves furthest. So the crystal would distort at 0 K, unless zero-point motion prevents it. Heat can make such a structure stable, which harmonic phonons can't show.", "The sums over the modes don't count as values, since they need every mode to be real. With every imaginary mode, which is 0.9% of all, taken as a real one of the same size, the sums over the zone give a mean frequency of 336 cm⁻¹, a zero-point energy of 62.5 meV per atom, and at 298 K an entropy of 21.3 and a heat capacity of 19.5 J/(K·mol of atoms).", "The remaining notes are on the crystal's structure and ground state.", "The crystal lies 65 meV per atom above another structure of this formula, one from the Materials Project in space group Pnma."]}, "run_times": {"this_property": ["Our DFT code, r²SCAN single point, 29 runs (16 atoms, 96 k-points): 18 to 43 s each on 4 vCPUs (AMD EPYC), summing to 18 min.", "Our DFT code, r²SCAN single point, 90 runs (32 atoms, 48 k-points): 16 to 41 s each on 16 vCPUs, summing to 38 min.", "Our DFT code, r²SCAN DFPT permittivity and Born charges with their ground state (16 atoms, 60 k-points, further k-points of its own for the field's response): 14 s on 16 vCPUs (AMD EPYC).", "phonopy, phonon spectrum and thermal properties from given force constants (16 atoms): 9 s on 4 vCPUs (AMD EPYC).", "phonopy, phonon density of states from given force constants (16 atoms): 5 s on 4 vCPUs (AMD EPYC).", "phonopy, phonon dispersion from given force constants (16 atoms): 2 s on 4 vCPUs (AMD EPYC).", "Together these used 11 vCPU-hours."]}}